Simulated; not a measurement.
{"formula": "In3AsTe3", "space_group": "Cm", "property": "orbital make-up of the electronic states", "method": {"name": "r²SCAN+rVV10, with Löwdin's projections of the states", "program": "our DFT code", "known_error": "In our tests on 61 crystals, our DFT code and VASP agreed within 0.05 eV on a centre and 1 point on a share nine times in ten, but another choice of orbitals often changes a share by 10 to 60% of itself, and typically moves a centre by 0.1 eV, or by 0.3 for an early metal's d and 0.7 for a metal's p."}, "notes": ["Our DFT code projects the states on free atoms' orbitals, made orthogonal by Löwdin's method, and our own script averages over energy, so counts and shares are approximate.", "A shell's centre is the mean energy of the middle 80% of its filled states, over all its element's atoms, and its marks are the means around their 10% and 90% points. Its count includes its share of the bonds, so a formally empty shell has one too.", "Energies are from the valence-band top, and states are counted down to −17 eV. A shell may have gaps between its marks, so its centre is a mean and needn't be a level. Weight in a distant band can pull a mark far out, and the centre too.", "The shares of the highest filled and the lowest empty state are means over any states that are degenerate with them. Those within 0.3 eV can differ, since a flatter band nearby can outweigh that state.", "The rest of the states lies in shells that aren't named, such as most elements' outer s, or in no orbital, as between the atoms.", "These states are calculated without spin–orbit coupling, which would split In 5p and Te 5p, and could mix or swap the make-up of the band edges.", "The remaining notes are on the crystal's structure and ground state.", "The ground state's two gaps alone don't show whether spin–orbit coupling has inverted the bands."], "caution": "Some of these results are doubtful; see the notes after them.", "values": {"filled_shells": {"In 5s": {"electrons_per_atom": 1.1, "centre_eV": -6.42, "lower_mark_eV": -11.6, "upper_mark_eV": -3.9}, "In 5p": {"electrons_per_atom": 1.7, "centre_eV": null, "lower_mark_eV": null, "upper_mark_eV": -1.8}, "As 4s": {"electrons_per_atom": 1.5, "centre_eV": -11.23, "lower_mark_eV": -12.8, "upper_mark_eV": -7.8}, "As 4p": {"electrons_per_atom": 3.7, "centre_eV": -3.18, "lower_mark_eV": -6.1, "upper_mark_eV": -1.5}, "Te 5s": {"electrons_per_atom": 1.7, "centre_eV": -11.21, "lower_mark_eV": -12.3, "upper_mark_eV": -7.1}, "Te 5p": {"electrons_per_atom": 4.3, "centre_eV": -2.71, "lower_mark_eV": -5.5, "upper_mark_eV": -1.0}}, "shares_within_0.3_eV_of_the_valence_band_top_percent": {"Te 5p": 89, "As 4p": 5, "In 5p": 3, "In 5s": 1, "the rest": 1}, "shares_within_0.3_eV_of_the_conduction_band_bottom_percent": {"In 5s": 42, "Te 5p": 24, "As 4s": 12, "In 5p": 8, "Te 5s": 7, "As 4p": 5, "the rest": 2}, "shares_of_the_highest_filled_state_percent": {"Te 5p": 92, "As 4p": 6, "In 5p": 1, "the rest": 2}, "shares_of_the_lowest_empty_state_percent": {"In 5s": 48, "Te 5p": 21, "As 4s": 13, "Te 5s": 8, "In 5p": 6, "As 4p": 2, "the rest": 2}}, "structure": {"cell": {"a": 14.464, "b": 4.342, "c": 7.576, "beta": 99.46}, "sites": [["In", "2a", 0, 0, 0], ["In", "2a", 0.2426, 0, 0.7737], ["In", "2a", 0.4944, 0, 0.5207], ["As", "2a", 0.4293, 0, 0.8245], ["Te", "2a", 0.1902, 0, 0.1024], ["Te", "2a", 0.6896, 0, 0.5344], ["Te", "2a", 0.9117, 0, 0.3128]], "relaxed_in": "r²SCAN+rVV10", "starting_structure": "a calculated one, made by putting other elements into a structure from the Materials Project or the Crystallography Open Database and relaxing it with the learned potential PET-OMat"}, "ground_state": {"method": "r²SCAN+rVV10", "program": "our DFT code", "energy_above_hull_meV_per_atom": 8, "magnetic_order": "none"}, "notes_on_the_results": {"notes": ["Part of In 5p lies far down, among the s bands, which pull its lower mark down to −11.5 eV, and can pull its centre too, which comes out at −4.76 eV, so neither is given as a value.", "At the conduction-band bottom the band is so light that few k-points lie near it, so the shares within 0.3 eV of it may be off by 10 points.", "The remaining notes are on the crystal's structure and ground state.", "In r²SCAN+rVV10, a gap as narrow as this crystal's is often half the real one, or less."]}, "run_times": {"this_property": ["Our DFT code, r²SCAN+rVV10 single point with density of states (7 atoms, 196 k-points, 1,568-point k-mesh for the density of states): 55 s on 16 vCPUs (AMD EPYC)."]}}